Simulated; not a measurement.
{"formula": "Sr2YNbO6", "space_group": "Pn-3", "property": "refractive index and optical absorption", "method": {"name": "r²SCAN by independent particles, moved to HSE06's gap, without excitons, local fields, phonons or spin–orbit coupling", "program": "dft", "known_error": "In our tests on 54 crystals with direct gaps over 1.2 eV, it missed the refractive index measured below the gap by 3% on average, while Abbe numbers were about a quarter too high, and absorption near the edge was often only half the measured."}, "notes": ["The onsets share the error of HSE06's gap. In our tests on 35 oxides of early transition metals to which it gave over 4 eV, HSE06's gap was always wider than the measured one, mostly an edge of absorption, by 1.0 eV on average.", "The remaining notes are on the crystal's structure and ground state.", "In a wide-gap oxide of Ti, V, Nb, Ta, Mo or W, the gap in r²SCAN is typically 0 to 15% below the measured edge of absorption, by our tests."], "structure": {"origin_choice": 2, "cell": {"a": 8.289}, "sites": [["Sr", "2a", 0.25, 0.25, 0.25], ["Sr", "6d", 0.25, 0.75, 0.75], ["Y", "4b", 0, 0, 0], ["Nb", "4c", 0.5, 0.5, 0.5], ["O", "24h", 0.0314, 0.5371, 0.7645]], "relaxed_in": "r²SCAN", "starting_structure": "a calculated one from the Materials Project"}, "values": {"refractive_index_at_long_wavelengths": 2.0, "electronic_permittivity": 4.01, "refractive_index_at_589_nm": 2.05, "abbe_number": 31, "onset_of_direct_absorption_at_1_per_μm_eV": 5.0, "onset_above_band_gap_eV": 0.24, "onset_of_direct_absorption_at_10_per_μm_eV": 5.19, "direct_absorption_at_589_nm_per_μm": 0, "efficiency_of_an_ideal_solar_cell_0.5_μm_thick_by_direct_absorption_percent": 0.0}, "ground_state": {"method": "r²SCAN", "program": "dft", "energy_above_hull_meV_per_atom": 24, "magnetic_order": "none"}, "notes_on_the_results": {"notes": ["Every transition is moved up by 1.01 eV, which makes the least direct gap 4.77 eV, as in HSE06. That is also its band gap.", "The transition across r²SCAN's least direct gap, at Γ, is forbidden or nearly so: its Kane energy 2|p|²/m is under 0.01 eV. The first transition at that point whose mean Kane energy is 1 eV or more lies 0.24 eV higher.", "Up to 12 eV, the mean ε₂, smoothed by 0.1 eV, has peaks of 6.4 at 6.3 eV, 5.5 at 9.2 eV and 4.7 at 11.1 eV.", "The remaining notes are on the crystal's structure and ground state.", "The crystal lies 24 meV per atom above another structure of this formula, a measured one (COD 2100265) in space group P2_1/c."]}, "run_times": {"this_property": ["HSE06 single point with band energies (40 atoms, 3×3×3 k-mesh, bands at 3 k-points): 30 s on 32 vCPUs (AMD EPYC).", "r²SCAN single point with independent-particle optics (40 atoms, 32 k-points, 361 bands, k·p interpolation between the k-points): 2.5 min on 4 vCPUs (AMD EPYC).", "r²SCAN single point with independent-particle optics (40 atoms, 32 k-points, 1 k-point for the optics, 149 empty bands): 49 s on 4 vCPUs (AMD EPYC).", "Together these used 29 vCPU-minutes."]}}